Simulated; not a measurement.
{"formula": "CdIn2Te4", "space_group": "I-4", "property": "relaxed structure and ground state", "method": {"name": "B3LYP", "program": "dft", "in_general": "The crystal is relaxed with density functional theory in a plane-wave PAW code, using B3LYP, a hybrid functional that was fitted to molecules, with a fifth of exact exchange, with spin. DFT starts from a learned potential's guess (PET-MAD or PET-OMat) where that lies near the starting structure, and from the starting structure too where the guess goes far. A few collinear magnetic orders are tried wherever a moment survives, and the relaxation keeps the starting symmetry unless such an order lowers it. All this is at 0 K, for perfectly ordered crystals, without zero-point energy, spin–orbit coupling, a Hubbard U or long-range dispersion forces. Here r²SCAN relaxes each crystal first and searches its magnetic orders. B3LYP then relaxes it again on a coarser k-mesh, and its energy is corrected to the usual mesh by the change that r²SCAN shows between the two. In HSE06, where we tested it, that leaves an error of about 2 meV per atom in an insulator, and up to 20 in a metal. Where both functionals give a crystal no moments and a gap of over 0.15 eV, and r²SCAN shows that the coarser mesh displaces its structure, that is corrected in the same way.", "caveats": ["Spin–orbit coupling, which is left out, may narrow this gap. In our tests on 257 tellurides, pooled over methods from PBE and r²SCAN to hybrids and G₀W₀, it took 0.2 eV off the gap in the median, and up to 0.6."]}, "structure": {"cell": {"a": 6.53, "c": 12.842}, "sites": [["Cd", "2a", 0, 0, 0], ["In", "2b", 0, 0, 0.5], ["In", "2c", 0, 0.5, 0.25], ["Te", "8g", 0.2336, 0.2598, 0.6335]], "relaxed_in": "B3LYP", "starting_structure": "a measured one from the Crystallography Open Database", "before_relaxation": {"space_group": "I-4", "cell": {"a": 6.205, "c": 12.401}, "sites": [["Cd", "2a", 0, 0, 0], ["In", "2b", 0, 0, 0.5], ["In", "2c", 0, 0.5, 0.25], ["Te", "8g", 0.24, 0.26, 0.63]]}}, "values": {"volume_Å3_per_atom": 39.12, "density_g_per_cm3": 5.17, "formation_energy_eV_per_atom": -0.556, "band_gap_eV": 1.79, "least_direct_gap_eV": 1.79, "magnetic_order": "none"}, "measured": ["Measured at an unlisted temperature: a = 6.205 Å and c = 12.401 Å (Hahn et al., Zeitschrift für anorganische und allgemeine Chemie 279, 241, 1955; COD 1537379). The relaxed volume is 14.7% larger. In the measured cell, the relaxed fractional coordinates put every atom within 0.06 Å of its measured place."], "notes_on_the_results": {"notes": ["Relaxed CdIn₂Te₄: space group I-4, 7 atoms in the primitive cell, 39.12 Å³ per atom, 5.17 g/cm³", "Neighbours: Cd has 4 Te at 2.90 Å [CdTe₄ tetrahedron]. In1 has 4 Te at 2.85 Å [InTe₄ tetrahedron]. In2 has 4 Te at 2.85 Å [InTe₄ tetrahedron, angles 106 to 117°]. Te has 2 In at 2.85 Å and 1 Cd at 2.90 Å.", "Formation energy: −0.556 eV per atom, from hcp Cd (space group P6_3/mmc), tetragonal In (space group I4/mmm) and trigonal Te (space group P3_121).", "Magnetism: no moments.", "r²SCAN had relaxed the crystal to 36.36 Å³ per atom.", "Band gap (B3LYP): 1.79 eV, direct, at Γ. Spin–orbit coupling, which is left out, may narrow this gap. In our tests on 257 tellurides, pooled over methods from PBE and r²SCAN to hybrids and G₀W₀, it took 0.2 eV off the gap in the median, and up to 0.6. On this structure r²SCAN's gap is 1.24 eV, and direct."]}, "run_times": {"this_calculation": ["r²SCAN single point, 3 runs (7 atoms): from 8 s (3×3×3 k-mesh) to 17 s (128 k-points) on 4 vCPUs (Intel Xeon), summing to 36 s.", "r²SCAN relaxation (7 atoms, 36 k-points, 5 steps): 10 s on 4 vCPUs (AMD EPYC 9R45).", "r²SCAN relaxation (7 atoms, 144 k-points, 5 steps): 10 s on 16 vCPUs (AMD EPYC).", "B3LYP relaxation (7 atoms, 3×3×3 k-mesh, 6 steps): 31 s on 16 vCPUs (AMD EPYC).", "r²SCAN single point with band energies, 2 runs (7 atoms, 32 k-points): 9 s (bands at 3 k-points) and 23 s (bands at 49 k-points) on 4 vCPUs (Intel Xeon).", "B3LYP single point with band energies (7 atoms, 4×4×4 k-mesh, bands at 1 k-point): 39 s on 16 vCPUs (AMD EPYC).", "Together these used 27 vCPU-minutes."]}}